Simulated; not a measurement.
{"formula": "La3YGe2C", "space_group": "Immm", "property": "electric field gradients and quadrupole couplings", "method": {"name": "r²SCAN", "program": "dft", "known_error": "In our tests on 74 crystals, 83 quadrupole couplings of various elements lay typically 10% from the measured ones, and within 25% four times in five, though small ones can be far off."}, "notes": ["The gradients are for atoms at rest. Vzz is the tensor's principal value of largest size. A coupling is the size of eQVzz/h, for the isotope's tabulated quadrupole moment Q (Stone, IAEA, INDC(NDS)-0833, 2021). A site's number counts its element's sites in the structure's order."], "caution": "Some of these results are doubtful; see the notes after them.", "values": {"sites": {"La1": {"Vzz_1e21_V_per_m2": -33.5, "asymmetry": 0.13, "Vzz_axis": "along b (towards a neighbouring C)", "isotope": "139La", "quadrupole_coupling_size_MHz": 167, "highest_NQR_line_MHz": 35.7}, "La2": {"Vzz_1e21_V_per_m2": -15.9, "asymmetry": 0.0, "Vzz_axis": "along c (towards a neighbouring C)", "isotope": "139La", "quadrupole_coupling_size_MHz": 79.3, "highest_NQR_line_MHz": 17.0}, "Y": {"Vzz_1e21_V_per_m2": -24.5, "asymmetry": 0.03}, "Ge": {"Vzz_1e21_V_per_m2": -5.76, "asymmetry": 0.42, "isotope": "73Ge", "quadrupole_coupling_size_MHz": 27.3, "highest_NQR_line_MHz": 4.48}, "C": {"Vzz_1e21_V_per_m2": 0.97, "asymmetry": 0.01}}}, "structure": {"cell": {"a": 4.816, "b": 4.958, "c": 16.133}, "sites": [["La", "2a", 0, 0, 0], ["La", "4j", 0.5, 0, 0.3303], ["Y", "2c", 0.5, 0.5, 0], ["Ge", "4j", 0.5, 0, 0.1349], ["C", "2d", 0.5, 0, 0.5]], "relaxed_in": "r²SCAN", "starting_structure": "a calculated one from the Alexandria database"}, "ground_state": {"method": "r²SCAN", "program": "dft", "energy_above_hull_meV_per_atom": 74, "magnetic_order": "none"}, "notes_on_the_results": {"notes": ["At Y, Ge and C, a coarser mesh of k-points may change the gradient by up to a quarter, or by 0.04 × 10²¹ V/m² where it is small."]}, "run_times": {"this_property": ["r²SCAN single point with electric field gradients, 2 runs (7 atoms): 10 s (972 k-points) and 23 s (2,304 k-points) on 16 vCPUs (AMD EPYC)."]}}